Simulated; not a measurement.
{"film": "amorphous InGaZnO₄ of low density (4.75 g/cm³)", "defect": "one added H", "method": "Plane-wave PAW DFT in VASP 6.6.1, with the potentials In_d, Ga_d_GW, Zn, O and H, at 450 eV, in a periodic amorphous cell of about 72 metal atoms, made self-consistent at the one k-point (¼, ¼, ¼). Each run begins with a rough one in PBEsol, which in a charged cell gives a BRMIX warning, as it starts from neutral atoms. Every run is a single point at a structure that r²SCAN relaxed in our DFT code, in a cell that a learned potential had quenched. A defect's structure is a minimum from a search about one site. It needn't be the lowest there, nor its charge the stable one. The cell has one defect for about 100 O, and a uniform background cancels any charge. Its O are matched to the perfect film's by the least movement, which also names any vacant site, and a distance from the defect is from the nearest of that site and its H. r²SCAN and LAK are meta-GGAs, and HSE06 is a screened hybrid. A quadrupole coupling, as NMR sees it, is C_Q = eQV_zz/h, where V_zz is the largest principal value in size of the electric field gradient at the nucleus, with the atoms at rest and no spin. η is that tensor's asymmetry, from 0 to 1, and near 1 the sign of C_Q means little. Q is 2.85783 for ²H, −25.58 for ¹⁷O, 772 for ¹¹⁵In, 107 for ⁷¹Ga and 122 for ⁶⁷Zn, in mb (Pyykkö, Mol. Phys. 116, 1328, 2018), the last good to 8%. The cores are frozen, so their polarisation is left out. The atoms described are any H, any hydroxyl's O, the nearest metal to any H on metal and, where electrons are trapped, the nearby metal or pair of metals whose spheres gain most s electrons in r²SCAN. Beside an H, those must also match the metals that hold the electrons in our DFT code. If that leaves no O or no metal, the most changed one is added, which is that within 4 Å whose 1s level the defect moves most, up or down. In, Ga and Zn count as bonded to O within 2.65, 2.35 and 2.5 Å, and to H within 2.45, 2.2 and 2.25, and H to O within 1.3.", "film's_making": "The film is modelled by 8 cubic, periodic and stoichiometric cells of 168 atoms, with no surface and no hydrogen of their own. A learned potential cooled each from a melt, at 10 K/ps from 1,900 to 700 K, in a swollen box that it then released, which left it less dense, with wider voids. r²SCAN relaxed the cells to zero pressure, though a cube keeps a shear stress of about 1 GPa, and aged them: it put a vacancy (neutral, and +2) or a proton at each O, or a hydride beside each metal atom, relaxed, undid that and relaxed again, and kept any form that was over 0.04 eV lower with no O–O or metal–metal bond. A wider search can still find lower ones. A sputtered or ALD film isn't made so, and its structure may differ.", "known_errors": "Against PySCF's r²SCAN with all electrons in 11 small molecules, the gradients at In, Ga and Zn were on average 10 to 12% too small with the usual potentials, and 2 to 4% with semicore ones, which free the next s and p shells. With either they were about 4% too small at O, and 3% too large at H. In four cells of amorphous InGaZnO₄, semicore potentials raised In's by 10%, Ga's by 9% and Zn's by 4%. No value here is corrected for that. In five defects' cells with the usual potentials, a cutoff of 600 eV or four k-points moved an element's in r²SCAN by under 1% on average. No larger cell was tried, and no second code has repeated a film.", "lab_check": "Against seven measured couplings of Zn, Ga and O in crystalline oxides and hydroxides, r²SCAN's median miss was 20%, which misses our bar of 15%, LAK's 20% and HSE06's 18%. r²SCAN's were 20 to 26% too small at three Ga, 43% at the one Zn, and up to 17% too large at three O. With semicore potentials, which we tried afterwards, its median miss was 18%. We found none at In or H, or in a film.", "series": "Quadrupole couplings: added H atoms in amorphous InGaZnO₄ of low density (4.75 g/cm³)", "cell": {"name": "cell 6, site 102", "atoms_with_no_defect": "In24 Ga24 Zn24 O96", "side_Å": 13.84, "film's_density_g/cm³": 4.75}, "charge": "−1", "hydrogen_is": "a hydroxyl", "atoms_within_4_Å_of_the_defect_or_described_below,_by_their_numbers_in_this_cell,_xyz_in_Å": "H 168: 0.00 0.00 0.00; O 78: -0.88 -0.28 0.30; Zn 51: -1.35 0.71 1.90; O 155: -0.13 0.78 -2.32; In 17: -1.92 -0.38 -1.61; Zn 48: -0.59 -2.31 0.87; O 142: 1.24 -2.22 0.58; O 102: 2.71 0.59 0.20; O 75: 0.87 2.77 -0.08; Zn 54: 1.84 1.75 1.47; O 108: 0.36 1.20 2.68; O 114: -0.77 -2.13 -2.06; Ga 40: 0.73 2.39 -1.83; In 1: 2.65 -1.05 1.72; In 15: 1.18 -3.00 -1.43; O 77: 2.20 -1.43 -2.47; O 125: -3.44 1.08 -0.95; O 165: -1.64 -0.59 3.40; O 163: -2.29 -2.89 1.12; In 7: 1.34 0.01 -3.73", "about_this_form": ["A wider search in r²SCAN has since found a lower form at this site and charge.", "Its H is bonded as at charge +1, and metals nearby trap the two further electrons. Except in Ga-rich films with no In, such forms nearly always lie over their site's form at +1 in HSE06, even with the Fermi level at the conduction edge."], "nuclei": [{"nucleus": "²H of atom 168", "is": "a hydroxyl's H", "neighbours_(and_how_many_O_each_metal_has)": "nearest O at 0.972 and 2.45 Å; its O has Zn at 1.94 Å (4 O), Zn at 2.13 Å (3 O), In at 2.17 Å (6 O)", "C_Q_MHz": {"r²SCAN": 0.28, "LAK": 0.28, "HSE06": 0.281}, "η": {"r²SCAN": 0.04, "LAK": 0.04, "HSE06": 0.04}}, {"nucleus": "¹⁷O of atom 78", "is": "a hydroxyl's O", "neighbours_(and_how_many_O_each_metal_has)": "Zn at 1.94 Å (4 O), Zn at 2.13 Å (3 O), In at 2.17 Å (6 O); H at 0.972 Å", "from_the_defect_Å": 0.97, "in_the_perfect_film": "Zn at 1.88 Å (4 O), Zn at 2.06 Å (3 O), In at 2.08 Å (6 O), In at 2.28 Å (6 O)", "moved_from_there_Å": 0.12, "in_the_perfect_film_in_r²SCAN": {"C_Q_MHz": 2.29, "η": 0.33}, "C_Q_MHz": {"r²SCAN": -6.11, "LAK": -6.44, "HSE06": -6.07}, "η": {"r²SCAN": 0.47, "LAK": 0.4, "HSE06": 0.49}}, {"nucleus": "¹¹⁵In of atom 15", "is": "a metal with a share of the trapped electrons", "neighbours": "O at 2.15, 2.15 and 2.22 Å; nearest metal Zn at 2.67 Å", "from_the_defect_Å": 3.53, "in_the_perfect_film": "O at 2.10, 2.11, 2.13, 2.26, 2.28 and 2.31 Å; nearest metal Zn at 2.86 Å", "moved_from_there_Å": 2.24, "s_electrons_gained_in_r²SCAN": 0.23, "in_the_perfect_film_in_r²SCAN": {"C_Q_MHz": -230, "η": 0.76}, "C_Q_MHz": {"r²SCAN": -294, "LAK": -297, "HSE06": -314}, "η": {"r²SCAN": 0.56, "LAK": 0.54, "HSE06": 0.54}}], "other_atoms_within_4_Å": {"columns": "the atom (and its neighbours), its distance from the defect in Å, C_Q in MHz in the perfect film in r²SCAN, the same here in r²SCAN, LAK and HSE06, and η here in r²SCAN", "rows": ["Zn 51 (4 O) 2.44 -17.1 12.1 12.4 -12.4 0.98", "O 155 (In3Ga) 2.45 1.33 2.10 1.97 2.18 0.45", "In 17 (6 O) 2.53 -212 -115 -113 -121 0.67", "Zn 48 (3 O) 2.54 -42.7 -49.5 -49.2 -53.1 0.71", "O 142 (In2Zn) 2.61 4.98 6.33 5.92 6.51 0.51", "O 102 (InGaZn, was In2GaZn) 2.78 -4.33 -5.29 -5.06 -5.49 0.68", "O 75 (InGaZn) 2.91 -4.30 -4.44 -4.16 -4.61 0.66", "Zn 54 (5 O) 2.93 17.4 -21.7 -22.0 -22.6 0.67", "O 108 (InZn3) 2.96 -1.73 -1.50 -1.41 -1.64 0.25", "O 114 (In2Ga) 3.06 -4.36 5.00 4.62 5.23 0.38", "Ga 40 (4 O) 3.10 -21.1 -22.4 -22.5 -23.5 0.22", "In 1 (5 O) 3.33 336 216 212 230 0.79", "O 77 (In3) 3.60 4.96 5.94 5.51 6.23 0.16", "O 125 (In2Zn) 3.73 4.11 4.55 4.15 4.88 0.49", "O 165 (Zn4) 3.82 1.84 1.65 1.53 1.68 0.35", "O 163 (InZn3) 3.86 -3.52 -3.63 -3.38 -3.70 0.62", "In 7 (6 O) 3.96 242 -198 -196 -208 0.95"]}, "run_times": ["r²SCAN ground state, with core levels and field gradients, in VASP, 2 runs (168 to 169 atoms): 889 to 1,453 s each on 16 vCPUs (AMD EPYC, Intel Xeon).", "LAK ground state, with core levels and field gradients, in VASP (169 atoms): 937 s on 16 vCPUs (AMD EPYC).", "HSE06 ground state, with core levels and field gradients, in VASP (169 atoms): 2,161 s on 16 vCPUs (AMD EPYC)."]}